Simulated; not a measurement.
{"formula": "Ag3GaAl", "space_group": "Cmcm", "property": "optical response and colour of a metal", "method": {"name": "r²SCAN", "program": "dft", "known_error": "In our tests on 21 metals, its reflectance near 633 nm missed the measured one by 4 percentage points in the median, but by 19 to 28 in copper, TiN and AuAl₂, and in an earlier test by 38 in VN."}, "notes": ["The spectrum is that of independent particles, without local fields or spin–orbit coupling. The free electrons' damping isn't calculated, but taken as 0.1 eV. The transitions between bands are smeared by 0.1 eV, and their lifetimes, which would smooth peaks and dips, are left out.", "A reflectance is a flat surface's at normal incidence, and the colour is that of its mirror reflection in daylight. They and ε are means over polarisations. The film is free-standing and has that mean ε, and the sunlight is AM1.5G. The sphere is far smaller than the wavelength, and a value for a range is a mean over photon energy.", "r²SCAN puts the filled d bands of Ag too high, so any transitions from them begin too low, in a true metal by some tenths of an eV.", "The lowest plasmon is taken as the first energy at which ε₁ rises through zero with an ε₂ under 2, or under 5 if that zero is sharp. The strongest peak of energy loss can lie far higher. Over 8 eV ε₁ often grazes zero, so the plasmon can be many eV wide, and another zero could have counted. Its energy hasn't been tested against measurement."], "values": {"unscreened_plasma_energy_of_free_electrons_eV": 6.34, "least_unscreened_plasma_energy_over_polarisations_eV": 5.37, "polarisation_of_plasmon_and_onset": "along a", "lowest_plasmon_eV": 11.47, "interband_onset_eV": null, "reflectance_percent": {"450 nm": 71, "550 nm": 72, "633 nm": 75, "650 nm": 75}, "permittivity_at_633_nm": {"ε1": -19, "ε2": 20}, "interband_ε2": {"0.5 eV": 88, "0.75 eV": 67, "1 eV": 57, "1.25 eV": 41, "1.5 eV": 35, "2 eV": 19, "3 eV": 9.4, "5 eV": 3.2}, "plasmonic_quality_−ε1/ε2_at_633_nm": 0.97, "colour_CIELAB": {"L*": 88, "a*": 1, "b*": 1, "C*": 2}, "sunlight_absorbed_by_an_opaque_piece_percent": 24, "daylight_through_a_10_nm_film_percent": 20, "width_of_hyperbolic_range_eV": 0.0, "absorption_of_a_small_sphere_in_water_um2_per_um3": {"400 to 700 nm": 12, "700 to 1350 nm": 2.6}, "mean_interband_ε2_from_800_to_2500_nm": 55}, "structure": {"cell": {"a": 4.347, "b": 13.542, "c": 5.721}, "sites": [["Ag", "4c", 0, 0.2072, 0.25], ["Ag", "8f", 0, 0.3914, -0.0005], ["Ga", "4c", 0, 0.0119, 0.25], ["Al", "4c", 0, 0.8166, 0.25]], "relaxed_in": "r²SCAN", "starting_structure": "a calculated one from the Alexandria database"}, "ground_state": {"method": "r²SCAN", "program": "dft", "energy_above_hull_meV_per_atom": 81, "magnetic_order": "none"}, "notes_on_the_results": {"notes": ["The free electrons' plasma energy is 6.34 eV (6.9 along a, 5.4 along b and 6.6 along c). The plasmon is given for light polarised along a, where the crystal conducts best. With the transitions between bands, the lowest plasmon lies at 11.47 eV, where that polarisation's ε₁ rises through zero and ε₂, with the free electrons' part, is 1.5.", "For light polarised along a, the ε₂ of the transitions between bands is already over 1 at 0.3 eV, the lowest energy that is looked at, so no onset is given. A clear window, in which it stays under 1 just above the plasmon, is looked for only where the plasmon lies under 5 eV.", "At 633 nm, by axis, ε is −13 + 16i along a, −18 + 26i along b and −26 + 17i along c. Depending on the polarisation, it reflects 70% along a, 73% along b and 82% along c, a contrast of 12 points.", "The absorption of a small sphere of it in water has no strong, clear peak between 0.5 and 5 eV, but rises to 164 μm² per μm³ by 5 eV. The sphere's plasmon needs ε₁ near −3.5 and a small ε₂."]}, "run_times": {"this_property": ["r²SCAN single point with independent-particle optics (10 atoms, 420 k-points, 210-point k-mesh for the optics, 126 bands, k·p interpolation between the k-points): 2.1 min on 4 vCPUs (AMD EPYC)."]}}